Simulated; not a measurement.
{"formula": "Ba2Ag3GaAl4", "space_group": "P-4m2", "property": "Bader charges", "method": {"name": "r²SCAN, with Bader's analysis of the density", "program": "our DFT code", "known_error": "In our tests on over 100 crystals, our DFT code's and VASP's mean charges of an element differed by 0.01 e in the median, and by about 0.3 e at most, in perchlorates, where our DFT code's match a calculation with all the electrons."}, "notes": ["Sites are numbered by element in the order of the structure's list, and are given only where an element's atoms differ by 0.05 e or more.", "A Bader charge is not an oxidation state: in a salt it's usually smaller, and in an alloy it also counts how the atoms share the space.", "Our own script averages the atoms' charges, and gives any maximum of the density on a bond between two like atoms of a non-metal or metalloid to those atoms.", "Electrons between the atoms, as in an electride, count as an atom's unless the density has a maximum there."], "values": {"mean_charges_e": {"Ba": 1.22, "Ag": -1.4, "Ga": -0.94, "Al": 0.68}, "charges_of_unlike_sites_e": {"Ag1": -1.08, "Ag2": -1.56, "Al1": 0.77, "Al2": 0.76, "Al3": 0.59}, "mean_basin_volumes_Å3": {"Ba": 26.5, "Ag": 29.3, "Ga": 25.9, "Al": 16.9}}, "structure": {"cell": {"a": 4.569, "c": 11.243}, "sites": [["Ba", "2g", 0, 0.5, 0.2477], ["Ag", "1a", 0, 0, 0], ["Ag", "2g", 0, 0.5, 0.6267], ["Ga", "1b", 0.5, 0.5, 0], ["Al", "1c", 0.5, 0.5, 0.5], ["Al", "1d", 0, 0, 0.5], ["Al", "2g", 0, 0.5, 0.8744]], "relaxed_in": "r²SCAN", "starting_structure": "a calculated one from the Alexandria database"}, "ground_state": {"method": "r²SCAN", "program": "our DFT code", "energy_above_hull_meV_per_atom": 86, "magnetic_order": "none"}, "run_times": {"this_property": ["Our DFT code, r²SCAN single point with Bader charges (10 atoms, 384 k-points): 41 s on 4 vCPUs (AMD EPYC)."]}}